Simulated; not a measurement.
{"material": "ZrVSi on GaN(000-1)", "family": "contacts to nitride semiconductors", "design": {"semiconductor": "GaN", "face": "(000-1)", "contact": "ZrVSi"}, "name": "ZrVSi on GaN(000-1)", "semiconductor": "GaN", "semiconductor_face": "(000-1)", "contact": "ZrVSi", "contact_structure": "relaxed from COD 9008332", "contact_space_group": "P4/nmm", "spin": "none, so any magnetic order is left out", "terminating_element": null, "segregated_element": null, "method": "Periodic cells of alternating semiconductor and contact, each with two interfaces and its own orientation of the contact, which takes the strain. The learned potential PET-MAD chose each cell's endings and arrangement. Our DFT code then relaxed all but the semiconductor's middle in r²SCAN (PAW, 480 eV). A barrier joins r²SCAN's Fermi level to the bulk's HSE06 band edges through the electrostatic potential in that middle, with spin–orbit coupling in the valence edge. It is the named face's, and the interface energy is the mean of that face's and the opposite one's. The interface energy is against the bulk semiconductor and the strained contact, whose strain energy is the learned potential's, at the chemical potentials given, which are in the middle of any range that is left free, and against the pure element for any added atoms. That with no reservoir has each cell at the potentials that favour it least, of those that the two crystals allow. A relaxation has settled once its forces are under 0.12 eV/Å and the next step promises under 0.03 eV, or once they are under 0.35 eV/Å and two steps have gained under 0.03 eV.", "check_against_measurements": {"summary": "This method failed its comparison with measurements on such contacts. Against published electron barriers of 13 contacts on GaN and AlN, it was 1.16 eV off (root mean square), though studies of n-type and p-type layers differ by more than that among themselves. Within one study, the difference between two contacts was 1.00 eV off, which is worse than the 0.42 eV of predicting none. AlGaN₂, BN, most compounds and interface energies are unchecked. That comparison came before the search was made to favour stoichiometric faces, and a rerun of most of its cases was still worse than predicting none. The calculated gaps of GaN and AlN are 3.15 and 5.61 eV, against a measured 3.43 (Liu et al., MRS Proceedings) and 6.02 (Physical Review B 82, 075208, 2010). So these values are this method's, and aren't known to be a real contact's.", "properties": {}}, "notes": ["with one cell, the barrier is that of the arrangement found, and another search could give a different one", "on this polar face the barrier is rough, as the potential's slope in the semiconductor's middle is followed in a straight line to the face", "every interface is clean and at 0 K; the search lets the outer 3 to 4 Å of each crystal mix, which for a reactive metal can take up most or all of the contact, as that may be only 11 Å thick", "the search is short and can miss the lowest arrangement, and the barriers have no image lowering or band bending", "the k-mesh is shifted to leave out the zone's centre, so states at a band's very edge aren't sampled; a negative barrier means that the Fermi level lies in the band, and its size is rough", "VASP supplied the band edges' small steps from the k-mesh to the true extrema, and the spin–orbit shift", "in choosing the cells, any more or less N than a stoichiometric face has was priced at whichever end of the semiconductor's range of chemical potentials favours it least", "the search could add or remove outer atoms, so the element that meets the contact needn't be the one that usually ends this face"], "caution": "Some of these results are doubtful; see the notes after them.", "electron_barrier_eV": 0.74, "hole_barrier_eV": 2.41, "hse06_band_gap_eV": 3.15, "interface_energy_J_per_m2": 0.44, "interface_energy_with_no_reservoir_J_per_m2": 2.64, "values_are": "means over the cells", "cells_without_a_result": 0, "barrier_standard_error_eV": 0.27, "barrier_standard_error_is": "from the 0.27 eV by which such a contact's cells usually scatter", "chemical_potentials_against_the_elements_eV": {"Ga": -0.65, "N": -0.65, "Zr": -0.81, "V": -0.81, "Si": -0.81}, "cells": [{"contact_face": "(001)", "contact_strains_percent": [6.2, 2.1], "area_angstrom2": 44.0, "formula": "Ga40N46Si14V12Zr18", "electron_barrier_eV": 0.74, "hole_barrier_eV": 2.41, "interface_energy_J_per_m2": 0.44, "rough_electron_barrier_at_the_opposite_face_eV": 0.69, "depth_of_the_deepest_atom_whose_bonding_differs_from_the_bulks_angstrom": 5.5, "k_mesh": [6, 4, 1], "largest_force_eV_per_angstrom": 0.033, "relaxation_settled": true, "thickest_mixed_layer_angstrom": 0.9, "contact_atoms": 44, "contact_atoms_over_3.6_angstrom_from_the_semiconductors": 27, "structure_from_the_learned_potential": {"lattice_angstrom": [[4.783, 2.761, 0.0], [-6.377, 5.523, 0.0], [0.764, 2.115, 40.361]], "species": ["Si", "Si", "Si", "Zr", "Zr", "Zr", "N", "Zr", "N", "Zr", "Zr", "N", "N", "Ga", "Ga", "N", "N", "N", "Ga", "N", "Ga", "N", "Ga", "Ga", "Ga", "Ga", "Ga", "Ga", "N", "N", "N", "N", "N", "Ga", "Ga", "Ga", "Ga", "Ga", "N", "N", "N", "N", "N", "Ga", "Ga", "Ga", "Ga", "Ga", "N", "N", "N", "N", "N", "Ga", "Ga", "Ga", "Ga", "Ga", "N", "N", "N", "N", "N", "Ga", "Ga", "Ga", "Ga", "Ga", "N", "N", "N", "N", "N", "Ga", "Ga", "Ga", "Ga", "Ga", "N", "N", "N", "N", "N", "Ga", "Ga", "Ga", "Ga", "Ga", "N", "N", "N", "N", "N", "Si", "Si", "Zr", "Zr", "Zr", "N", "N", "Zr", "Zr", "Zr", "Si", "Si", "Si", "V", "V", "V", "V", "V", "V", "Si", "Si", "Si", "Zr", "Zr", "Zr", "Zr", "Zr", "Zr", "Si", "Si", "Si", "V", "V", "V", "V", "V", "V"], "cartesian_positions_angstrom": [[-0.658, 0.901, -13.963], [0.554, 4.758, -13.967], [-3.244, 5.615, -13.932], [-0.826, 7.009, -13.266], [1.662, 2.38, -12.922], [-1.816, 3.234, -12.96], [-0.097, 2.831, -11.609], [-3.052, 5.704, -11.146], [-1.129, 6.463, -11.212], [0.43, 4.935, -11.046], [-0.546, 0.756, -11.069], [2.554, 2.236, -10.758], [-2.705, 3.577, -10.936], [-1.198, 6.723, -9.103], [-2.735, 3.754, -8.821], [-2.871, 5.751, -8.844], [0.355, 0.387, -9.185], [0.335, 5.588, -8.978], [-4.42, 7.029, -8.884], [-1.392, 2.938, -7.64], [3.779, 3.706, -7.724], [1.833, 2.934, -7.595], [0.224, 4.175, -7.665], [-3.169, 5.539, -5.224], [-1.593, 2.797, -5.565], [0.016, 5.451, -5.617], [-0.044, 0.059, -5.657], [1.636, 2.753, -5.568], [-4.781, 6.436, -4.921], [-3.196, 3.689, -4.917], [-1.565, 6.469, -4.926], [3.15, 3.729, -4.853], [0.017, 3.607, -4.841], [-4.783, 6.443, -2.917], [-3.188, 3.682, -2.917], [-1.594, 6.443, -2.917], [3.188, 3.682, -2.917], [0.0, 3.682, -2.917], [-3.188, 5.522, -2.277], [-1.594, 2.761, -2.277], [0.0, 5.522, -2.277], [0.0, 0.0, -2.277], [1.594, 2.761, -2.277], [-3.188, 5.522, -0.32], [-1.594, 2.761, -0.32], [0.0, 5.522, -0.32], [0.0, 0.0, -0.32], [1.594, 2.761, -0.32], [-4.783, 6.443, 0.32], [-3.188, 3.682, 0.32], [-1.594, 6.443, 0.32], [3.188, 3.682, 0.32], [0.0, 3.682, 0.32], [-4.783, 6.443, 2.277], [-3.188, 3.682, 2.277], [-1.594, 6.443, 2.277], [3.188, 3.682, 2.277], [0.0, 3.682, 2.277], [-3.188, 5.522, 2.917], [-1.594, 2.761, 2.917], [0.0, 5.522, 2.917], [0.0, 0.0, 2.917], [1.594, 2.761, 2.917], [-3.19, 5.532, 4.864], [-1.592, 2.762, 4.864], [-0.002, 5.527, 4.864], [0.002, 0.003, 4.862], [1.597, 2.759, 4.864], [-4.787, 6.442, 5.526], [-3.188, 3.69, 5.498], [-1.597, 6.45, 5.517], [3.19, 3.678, 5.512], [0.004, 3.684, 5.505], [-3.189, 3.703, 7.431], [0.013, 3.681, 7.442], [3.196, 3.666, 7.452], [-1.602, 6.465, 7.46], [-4.794, 6.437, 7.475], [-1.6, 2.762, 8.056], [0.002, 5.531, 8.07], [1.6, 2.757, 8.118], [-3.186, 5.532, 8.122], [-0.005, 0.006, 8.173], [-1.628, 2.717, 9.96], [-0.023, 5.555, 9.982], [1.64, 2.724, 10.055], [-3.169, 5.575, 10.063], [4.77, 2.773, 10.154], [-0.005, 3.663, 10.575], [-3.199, 3.695, 10.639], [-1.554, 6.428, 10.763], [3.148, 3.726, 10.771], [-4.765, 6.435, 10.792], [-0.235, 3.736, 12.309], [-3.119, 3.86, 12.441], [-1.376, 6.065, 12.966], [-4.659, 6.396, 12.996], [2.956, 4.077, 12.995], [0.064, 2.209, 13.096], [3.431, 2.02, 13.232], [-3.553, 4.024, 15.166], [0.166, 3.106, 15.179], [-2.509, 7.69, 15.376], [-1.149, 5.414, 15.868], [2.564, 4.484, 15.892], [-4.881, 6.308, 16.004], [-2.99, 5.827, 17.67], [0.709, 4.952, 17.634], [-0.375, 1.299, 17.676], [-0.599, 7.208, 17.679], [-1.681, 3.577, 17.634], [2.016, 2.675, 17.674], [-2.479, 7.705, 19.375], [-3.53, 4.017, 19.398], [0.171, 3.115, 19.396], [-1.144, 5.412, 20.154], [2.567, 4.482, 20.151], [-4.869, 6.327, 20.148], [-2.471, 7.714, 22.23], [-3.521, 4.046, 22.236], [0.159, 3.092, 22.233], [-1.112, 5.415, 22.992], [2.53, 4.483, 22.986], [-4.864, 6.333, 23.008], [-2.929, 5.915, 24.698], [0.703, 4.945, 24.772], [-0.427, 1.234, 24.693], [-0.578, 7.253, 24.725], [-1.686, 3.56, 24.705], [2.005, 2.66, 24.718]]}, "structure_relaxed_in_r2scan": {"lattice_angstrom": [[4.783, 2.761, 0.0], [-6.377, 5.523, 0.0], [0.795, 2.13, 40.391]], "species": ["Si", "Si", "Si", "Zr", "Zr", "Zr", "N", "Zr", "N", "Zr", "Zr", "N", "N", "Ga", "Ga", "N", "N", "N", "Ga", "N", "Ga", "N", "Ga", "Ga", "Ga", "Ga", "Ga", "Ga", "N", "N", "N", "N", "N", "Ga", "Ga", "Ga", "Ga", "Ga", "N", "N", "N", "N", "N", "Ga", "Ga", "Ga", "Ga", "Ga", "N", "N", "N", "N", "N", "Ga", "Ga", "Ga", "Ga", "Ga", "N", "N", "N", "N", "N", "Ga", "Ga", "Ga", "Ga", "Ga", "N", "N", "N", "N", "N", "Ga", "Ga", "Ga", "Ga", "Ga", "N", "N", "N", "N", "N", "Ga", "Ga", "Ga", "Ga", "Ga", "N", "N", "N", "N", "N", "Si", "Si", "Zr", "Zr", "Zr", "N", "N", "Zr", "Zr", "Zr", "Si", "Si", "Si", "V", "V", "V", "V", "V", "V", "Si", "Si", "Si", "Zr", "Zr", "Zr", "Zr", "Zr", "Zr", "Si", "Si", "Si", "V", "V", "V", "V", "V", "V"], "cartesian_positions_angstrom": [[-0.703, 0.869, -13.975], [0.533, 4.727, -13.958], [-3.243, 5.602, -13.937], [-0.823, 7.013, -13.239], [1.615, 2.354, -12.892], [-1.83, 3.184, -12.897], [-0.122, 2.797, -11.606], [-3.088, 5.713, -11.127], [-1.152, 6.473, -11.208], [0.412, 4.887, -11.036], [-0.565, 0.697, -11.05], [2.549, 2.222, -10.708], [-2.739, 3.59, -10.93], [-1.217, 6.687, -9.097], [-2.748, 3.722, -8.848], [-2.898, 5.719, -8.803], [0.322, 0.367, -9.134], [0.317, 5.541, -8.988], [-4.439, 7.0, -8.862], [-1.379, 2.912, -7.636], [3.765, 3.691, -7.724], [1.845, 2.934, -7.582], [0.217, 4.157, -7.663], [-3.165, 5.538, -5.254], [-1.587, 2.796, -5.573], [0.018, 5.456, -5.623], [-0.044, 0.059, -5.64], [1.637, 2.76, -5.569], [-4.775, 6.44, -4.909], [-3.187, 3.691, -4.904], [-1.563, 6.471, -4.91], [3.146, 3.729, -4.836], [0.014, 3.606, -4.828], [-4.783, 6.443, -2.917], [-3.188, 3.682, -2.917], [-1.594, 6.443, -2.917], [3.188, 3.682, -2.917], [0.0, 3.682, -2.917], [-3.188, 5.522, -2.277], [-1.594, 2.761, -2.277], [0.0, 5.522, -2.277], [0.0, 0.0, -2.277], [1.594, 2.761, -2.277], [-3.188, 5.522, -0.32], [-1.594, 2.761, -0.32], [0.0, 5.522, -0.32], [0.0, 0.0, -0.32], [1.594, 2.761, -0.32], [-4.783, 6.443, 0.32], [-3.188, 3.682, 0.32], [-1.594, 6.443, 0.32], [3.188, 3.682, 0.32], [0.0, 3.682, 0.32], [-4.783, 6.443, 2.277], [-3.188, 3.682, 2.277], [-1.594, 6.443, 2.277], [3.188, 3.682, 2.277], [0.0, 3.682, 2.277], [-3.188, 5.522, 2.917], [-1.594, 2.761, 2.917], [0.0, 5.522, 2.917], [0.0, 0.0, 2.917], [1.594, 2.761, 2.917], [-3.191, 5.53, 4.87], [-1.594, 2.759, 4.872], [-0.003, 5.525, 4.87], [0.001, 0.001, 4.868], [1.595, 2.758, 4.869], [-4.788, 6.442, 5.519], [-3.19, 3.688, 5.494], [-1.596, 6.448, 5.512], [3.189, 3.676, 5.508], [0.004, 3.682, 5.502], [-3.19, 3.702, 7.438], [0.012, 3.677, 7.453], [3.191, 3.66, 7.462], [-1.599, 6.463, 7.469], [-4.796, 6.439, 7.48], [-1.602, 2.759, 8.04], [0.005, 5.527, 8.066], [1.595, 2.754, 8.12], [-3.187, 5.534, 8.103], [-0.004, 0.005, 8.156], [-1.638, 2.7, 9.96], [-0.013, 5.547, 9.997], [1.623, 2.718, 10.09], [-3.18, 5.574, 10.067], [4.765, 2.772, 10.165], [-0.021, 3.664, 10.591], [-3.196, 3.7, 10.628], [-1.55, 6.425, 10.74], [3.143, 3.712, 10.752], [-4.77, 6.424, 10.8], [-0.448, 3.701, 12.302], [-2.891, 3.837, 12.432], [-1.339, 6.129, 12.963], [-4.603, 6.43, 13.054], [2.988, 4.074, 13.058], [0.087, 2.248, 13.094], [3.492, 2.003, 13.167], [-3.578, 4.006, 15.094], [0.166, 3.055, 15.189], [-2.547, 7.654, 15.39], [-1.144, 5.392, 15.912], [2.542, 4.473, 15.904], [-4.889, 6.286, 16.004], [-2.98, 5.833, 17.666], [0.716, 4.948, 17.65], [-0.403, 1.272, 17.673], [-0.569, 7.198, 17.692], [-1.686, 3.55, 17.64], [2.003, 2.64, 17.684], [-2.476, 7.695, 19.381], [-3.515, 4.02, 19.407], [0.16, 3.093, 19.393], [-1.13, 5.41, 20.188], [2.558, 4.461, 20.186], [-4.871, 6.315, 20.176], [-2.464, 7.707, 22.251], [-3.516, 4.034, 22.258], [0.147, 3.076, 22.251], [-1.107, 5.413, 23.031], [2.523, 4.458, 23.034], [-4.851, 6.325, 23.033], [-2.896, 5.914, 24.751], [0.683, 4.932, 24.821], [-0.411, 1.223, 24.718], [-0.545, 7.271, 24.763], [-1.697, 3.546, 24.732], [2.016, 2.615, 24.763]]}}], "notes_on_the_results": {"notes": ["in cell 1 the two interfaces together hold much more N than the semiconductor's formula gives, as the search could add and remove atoms; a real contact with less N to draw on could have another barrier", "the search could add or remove atoms at the chemical potentials given, as if from a reservoir, and the interface energy includes what that gained; had the two crystals been their only source, with pure elements left over, the same cells would give 2.64 J/m², or less if those elements reacted in turn"]}, "run_times": ["structure search with the learned potential PET-MAD (130 atoms): 1,007 s on 16 vCPUs (AMD EPYC).", "r²SCAN relaxation in our DFT code (130 atoms): 536 s on 16 vCPUs (Intel Xeon).", "r²SCAN single point in our DFT code (130 atoms): 1,416 s on 16 vCPUs (Intel Xeon)."]}